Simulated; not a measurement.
{"formula": "MgZrMoO6", "space_group": "P4_2nm", "property": "refractive index and optical absorption", "method": {"name": "r²SCAN by independent particles, moved to HSE06's gap, without excitons, local fields, phonons or spin–orbit coupling", "program": "dft", "known_error": "In our tests on 54 crystals with direct gaps over 1.2 eV, it missed the refractive index measured below the gap by 3% on average, while Abbe numbers were about a quarter too high, and absorption near the edge was often only half the measured."}, "notes": ["The onsets share the error of HSE06's gap. In our tests on 25 oxides of early transition metals to which it gave 2 to 4 eV, HSE06 missed the measured gap, mostly an edge of absorption, by 0.4 eV on average, and was usually too wide.", "The remaining notes are on the crystal's structure and ground state.", "The gap in r²SCAN is typically 20 to 30% too narrow, by our tests."], "structure": {"cell": {"a": 4.747, "c": 9.249}, "sites": [["Mg", "2a", 0, 0, 0], ["Zr", "2a", 0, 0, 0.332], ["Mo", "2a", 0, 0, 0.6672], ["O", "4c", 0.1907, 0.1907, 0.5159], ["O", "4c", 0.1907, 0.1907, 0.8224], ["O", "4c", 0.2125, 0.2125, 0.1694]], "relaxed_in": "r²SCAN", "starting_structure": "a calculated one from the Alexandria database"}, "values": {"refractive_index_at_long_wavelengths": 2.32, "electronic_permittivity": 5.4, "refractive_index_at_589_nm": 2.46, "refractive_index_at_589_nm_by_polarisation": {"across c": 2.43, "along c": 2.5}, "birefringence_at_long_wavelengths": 0.069, "birefringence_at_589_nm": 0.061, "abbe_number": 13, "onset_of_direct_absorption_at_1_per_μm_eV": 3.48, "onset_above_band_gap_eV": 0.45, "onset_of_direct_absorption_at_10_per_μm_eV": 3.62, "direct_absorption_at_589_nm_per_μm": 0, "efficiency_of_an_ideal_solar_cell_0.5_μm_thick_by_direct_absorption_percent": 1.5}, "ground_state": {"method": "r²SCAN", "program": "dft", "energy_above_hull_meV_per_atom": 105, "magnetic_order": "none"}, "notes_on_the_results": {"notes": ["Every transition is moved up by 0.92 eV, which makes the least direct gap 3.03 eV, as in HSE06. That is also its band gap.", "The transition across r²SCAN's least direct gap, at Γ, is forbidden or nearly so: its Kane energy 2|p|²/m is under 0.01 eV. The first transition at that point whose mean Kane energy is 1 eV or more lies 0.88 eV higher.", "Direct absorption that is under 1 per μm, but can still matter in a thick piece, begins at the least direct gap of 3.03 eV.", "The polarisations' onsets lie close together: their spread, from where one reaches 1 per μm to where all do, is 0.02 eV.", "Up to 10 eV, the mean ε₂, smoothed by 0.1 eV, has peaks of 11 at 4.8 eV and 4.6 at 7.2 eV.", "Sunlight (AM1.5G) offers 1.7 mA/cm² above the band gap of 3.03 eV, of which a film 500 nm thick on a mirror, with no reflection at its front, absorbs 0.6. With only the radiative loss of a perfect absorber with that gap, a film's efficiency would be 1.5%."]}, "run_times": {"this_property": ["HSE06 single point with band energies (18 atoms, 75 k-points, bands at 6 k-points): 33 s on 16 vCPUs (AMD EPYC).", "r²SCAN single point with independent-particle optics (18 atoms, 72 k-points, 141 bands, k·p interpolation between the k-points): 64 s on 4 vCPUs (AMD EPYC).", "r²SCAN single point with independent-particle optics (18 atoms, 72 k-points, 1 k-point for the optics, 45 empty bands): 25 s on 4 vCPUs (AMD EPYC).", "Together these used 15 vCPU-minutes."]}}